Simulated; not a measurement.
{"formula": "Na2PbPuS4", "space_group": "P2/m", "property": "band gap", "method": {"name": "HSE06, without phonons or spin–orbit coupling", "program": "dft", "known_error": "We have no test on such magnets, and in our tests on four magnetic dioxides of actinides HSE06 missed the measured gap by 0.3 eV on average."}, "notes": ["Whether the gap is direct is judged in the zone of the magnetic cell, which is twice as large as the crystal's primitive cell and folds its bands.", "Spin–orbit coupling, which is left out, splits a partly filled f shell, and may change this gap markedly.", "The remaining notes are on the crystal's structure and ground state.", "A partly filled 5f shell has several states in r²SCAN, and a calculation can end in one that is up to 0.1 eV per atom above the lowest, with another gap and another ranking of the magnetic orders.", "r²SCAN puts the filled 5f levels of plutonium too high and the empty ones too low, so the real gap may be much wider than r²SCAN's.", "r²SCAN can choose the wrong magnetic order, or give one to a crystal that really has none."], "caution": "The crystal's structure or ground state is in some doubt; see the notes after the results.", "structure": {"cell": {"a": 6.971, "b": 4.098, "c": 7.187, "beta": 109.56}, "sites": [["Na", "1a", 0, 0, 0], ["Na", "1f", 0, 0.5, 0.5], ["Pb", "1e", 0.5, 0.5, 0], ["Pu", "1g", 0.5, 0, 0.5], ["S", "2m", 0.266, 0, 0.7272], ["S", "2n", 0.2714, 0.5, 0.2752]], "relaxed_in": "r²SCAN", "starting_structure": "a calculated one from the Alexandria database"}, "values": {"band_gap_eV": 0.82, "gap_type": "indirect", "least_direct_gap_eV": 1.0, "band_gap_with_spin_orbit_eV": null}, "ground_state": {"method": "r²SCAN", "program": "dft", "energy_above_hull_meV_per_atom": 20, "band_gap_eV": 0.28, "band_gap_with_spin_orbit_eV": 0.32, "magnetic_order": "antiferromagnetic"}, "notes_on_the_results": {"notes": ["HSE06 with spin–orbit coupling isn't set up here for magnets. The change that the coupling makes in r²SCAN would leave a gap of 0.86 eV, but what it does to this partly filled shell there needn't hold in HSE06.", "The remaining notes are on the crystal's structure and ground state.", "The ground state's moments on plutonium are the spins alone, without the orbital moments that spin–orbit coupling brings. The real moments on plutonium, and their order, may be quite different, or they may vanish."]}, "run_times": {"this_property": ["HSE06 single point with band energies, 2 runs (16 atoms, 18 k-points, bands at 7 k-points, spin-polarised): 6.7 to 22 min each on 16 vCPUs (Intel Xeon).", "PBEsol+U single point, 2 runs (16 atoms, 8 k-points, spin-polarised): 18 to 19 s each on 4 vCPUs (Intel Xeon).", "PBEsol+U search for the lowest filling of the orbitals (16 atoms, 8 k-points, spin-polarised, light settings): 60 s on 4 vCPUs (Intel Xeon).", "Together these used 7.7 vCPU-hours."]}}